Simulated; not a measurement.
{"formula": "Li2MnSiSe4", "space_group": "Pmn2_1", "property": "refractive index and optical absorption", "method": {"name": "r²SCAN by independent particles, moved to HSE06's gap, without excitons, local fields, phonons or spin–orbit coupling", "program": "dft", "known_error": "We have no test on magnets, and in our tests on 54 other crystals with direct gaps over 1.2 eV, it missed the refractive index measured below the gap by 3% on average."}, "notes": ["In a magnet one shift for all transitions is crude, and those within an ion's own shell, which colour many such crystals, are missing.", "The onsets share the error of HSE06's gap. In our tests on eight chalcogenides of divalent manganese, HSE06 missed the measured gap by 0.3 eV on average, and was about 1 eV too narrow in the one oxide.", "The remaining notes are on the crystal's structure and ground state.", "r²SCAN can choose the wrong magnetic order, or give one to a crystal that really has none."], "caution": "Some of these results are doubtful; see the notes after them.", "structure": {"cell": {"a": 7.932, "b": 7.139, "c": 6.604}, "sites": [["Li", "4b", 0.2453, 0.1723, 0], ["Mn", "2a", 0, 0.3529, 0.4951], ["Si", "2a", 0, 0.6697, 0.9988], ["Se", "2a", 0, 0.3705, 0.8817], ["Se", "2a", 0, 0.6774, 0.3439], ["Se", "4b", 0.2329, 0.8274, 0.886]], "relaxed_in": "r²SCAN", "starting_structure": "a guess, made by putting other elements into another crystal's structure, and relaxing or resizing it with learned potentials"}, "values": {"refractive_index_at_long_wavelengths": 2.2, "electronic_permittivity": 4.86, "refractive_index_at_589_nm": 2.3, "refractive_index_at_589_nm_by_polarisation": {"along a": 2.32, "along b": 2.27, "along c": 2.32}, "birefringence_at_long_wavelengths": 0.035, "birefringence_at_589_nm": 0.049, "abbe_number": 16, "onset_of_direct_absorption_at_1_per_μm_eV": 3.38, "onset_above_band_gap_eV": 0.07, "onset_of_direct_absorption_at_10_per_μm_eV": 4.06, "direct_absorption_at_589_nm_per_μm": 0, "efficiency_of_an_ideal_solar_cell_0.5_μm_thick_by_direct_absorption_percent": 1.8}, "ground_state": {"method": "r²SCAN", "program": "dft", "energy_above_hull_meV_per_atom": 0, "magnetic_order": "antiferromagnetic"}, "notes_on_the_results": {"notes": ["Every transition is moved up by 0.81 eV, which makes the least direct gap 3.33 eV, as in HSE06. That is also its band gap, to within 0.02 eV.", "The transition across r²SCAN's least direct gap is forbidden or nearly so: its Kane energy 2|p|²/m is under 0.01 eV. The first transition at that point whose mean Kane energy is 1 eV or more lies 1.92 eV higher.", "Some polarisation reaches 1 per μm at 3.35 eV, and at 3.47 eV all of them do, a spread of 0.12 eV. By axis, it is first reached at 3.38 eV along a, 3.47 eV along b and 3.35 eV along c.", "Up to 10 eV, the mean ε₂, smoothed by 0.1 eV, has a peak of 7.3 at 8.5 eV.", "The order of its spins splits polarisations that the given structure makes alike, so the spread of the onsets is unsure, and the birefringence may owe something to that order.", "The remaining notes are on the crystal's structure and ground state.", "Without a U, the gap in r²SCAN of a compound with moments on an open d shell can be several times too narrow."]}, "run_times": {"this_property": ["HSE06 single point with band energies (32 atoms, 12 k-points, bands at 4 k-points, spin-polarised): 5.8 min on 32 vCPUs (Intel Xeon).", "r²SCAN single point with independent-particle optics (32 atoms, 54 k-points, 336 bands, k·p interpolation between the k-points, spin-polarised): 3.0 min on 16 vCPUs (AMD EPYC).", "r²SCAN single point with independent-particle optics (32 atoms, 54 k-points, 1 k-point for the optics, 82 empty bands, spin-polarised): 2.4 min on 16 vCPUs (Intel Xeon).", "Together these used 4.6 vCPU-hours."]}}